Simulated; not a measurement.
{"title": "Fe dissolved in IrSi", "series": ["Fe in silicides, between the sites", "Fe in silicides, on a metal's site", "Fe in silicides, on a non-metal's site", "Guests in IrSi, between the sites", "Guests in IrSi, on the Ir site", "Guests in IrSi, on the Si site"], "method": "Plane-wave PAW DFT in our DFT code, in a neutral periodic cell of the ideal crystal, of fixed size, at 0 K, with no zero-point energy or spin–orbit coupling. The learned potential PET-OMat-S 1.0 proposed starting structures, and gives none of the values. r²SCAN relaxed them with quicker settings: a 2×2×2 k-mesh, a smearing of 0.2 eV, coarser grids, larger cores for a host's late metals, and plane waves that fade out around 390 eV. r²SCAN's energies are single points at those structures, on a 6×6×5 mesh (interpolated from a coarser one) with that cutoff at 570 eV and a search for lower electronic and magnetic states, and are extrapolated from a smearing of 0.1 eV to none. PBEsol, RPBE and optB86b-vdW gave single points on the coarse mesh, with spin only where r²SCAN has moments and with those structures stretched to each one's own lattice, and take r²SCAN's correction for the mesh.", "definitions": "A solution energy is that of putting one guest atom in the crystal, and is positive where that costs energy. The guest comes from body-centred cubic Fe, whose atoms' moments, in μB, are 2.6 in r²SCAN, 2.1 in PBEsol, 2.2 in RPBE and 2.1 in optB86b-vdW. A removed host atom goes to a reservoir at either of two limits. Each is where the host meets that pure element (face-centred cubic Ir; diamond-cubic Si) or, if that comes first, where the other element's vacancies cost nothing. Each method has its own limits, which are named as in r²SCAN. These are outer bounds, which ignore antisites, the host's other compounds and any that the guest would form. A relaxation volume is by how much the defect would swell the crystal at a fixed shape (which the bulk modulus also assumes), from the cell's pressure. The strain energy is roughly what that swelling would take off the solution energy, and hasn't been taken off. A route's highest saddle includes the making of any vacancy, and so is its activation energy in equilibrium, along its easiest direction. Routes and sites that aren't listed aren't compared, and may be lower.", "known_errors": "These solution energies haven't been checked against measurements. Interstitials' barriers in compounds haven't been checked against measurements. In compounds, activation energies were on average 51% off the measured ones, and 9 of 10 were too high. That misses our mark for the values. In tests, a final mesh 1.6 times as dense moved 9 solution energies by 0.03 eV on average (0.9% of their size, and 0.06 eV at most). Cells of twice the size moved 15 solution energies by 0.05 eV on average (1.4% of their size, and 0.19 eV at most). VASP in our DFT code's place moved 9 solution energies by 0.01 eV on average (0.3% of their size, and 0.03 eV at most).", "doubts": ["Some of these results are doubtful; see the notes after them."], "host": {"name": "IrSi", "structure": "MnP type", "space_group": "Pnma (62)", "r²SCAN lattice constants, Å": [5.54, 3.259, 6.265], "r²SCAN bulk modulus, GPa": 242, "supercell": "96 sites, at least 11.61 Å from their images", "formation energy, eV per atom": {"r²SCAN": -0.73, "PBEsol": -0.73, "RPBE": -0.66, "optB86b-vdW": -0.65}, "r²SCAN mean Bader charges, e": {"Ir": -1.32, "Si": 1.32}, "r²SCAN chemical potentials, in eV from the pure elements'": {"Ir-rich": {"Ir": 0.0, "Si": -1.46}, "Si-rich": {"Ir": -1.46, "Si": 0.0}}}, "sites": {"on the Ir site": {"solution energy, eV": {"against pure Ir": {"r²SCAN": 0.84, "PBEsol": 0.75, "RPBE": 0.7, "optB86b-vdW": 0.71}, "Ir-rich": {"r²SCAN": 0.84, "PBEsol": 0.75, "RPBE": 0.7, "optB86b-vdW": 0.71}, "Si-rich": {"r²SCAN": -0.63, "PBEsol": -0.71, "RPBE": -0.63, "optB86b-vdW": -0.59}}, "agreement": "r²SCAN, PBEsol, RPBE and optB86b-vdW put its value against pure Ir from 0.70 to 0.84 eV, a spread of 17% of r²SCAN's value.", "in r²SCAN": {"guest's nearest atoms' distances, Å": {"Si": [2.41, 2.41, 2.47, 2.47, 2.59, 2.59], "Ir": [2.69, 2.76, 2.97, 2.97]}, "guest's Bader charge, e": 0.35, "guest's Bader volume, Å³": 11.2, "guest's moment, μB": 2.47, "relaxation volume, Å³": -1.4, "those distances in the perfect crystal, Å": {"Si": [2.4, 2.4, 2.44, 2.46, 2.56, 2.56], "Ir": [2.83, 2.83, 3.04, 3.04]}, "guest's distance from the site, Å": 0.02, "largest move of a host atom, Å": 0.13, "strain energy of the fixed cell, eV": 0.0, "atoms around the guest (x y z from it, Å)": "Si -1.03 -1.62 1.46; Si -1.03 1.62 1.46; Si 0.96 0.00 2.27; Si -1.80 0.00 -1.69; Si 1.76 -1.68 -0.88; Si 1.76 1.68 -0.88; Ir 2.64 0.00 0.53; Ir -2.70 0.00 0.57; Ir -0.03 -1.58 -2.51; Ir -0.03 1.58 -2.51; Ir -0.01 -3.23 0.02; Ir -0.01 3.23 0.02"}}, "on the Si site": {"solution energy, eV": {"against pure Si": {"r²SCAN": 2.36, "PBEsol": 2.8, "RPBE": 2.37, "optB86b-vdW": 2.52}, "Ir-rich": {"r²SCAN": 0.89, "PBEsol": 1.35, "RPBE": 1.04, "optB86b-vdW": 1.22}, "Si-rich": {"r²SCAN": 2.36, "PBEsol": 2.8, "RPBE": 2.37, "optB86b-vdW": 2.52}}, "agreement": "r²SCAN, PBEsol, RPBE and optB86b-vdW put its value against pure Si from 2.36 to 2.80 eV, a spread of 19% of r²SCAN's value.", "in r²SCAN": {"guest's nearest atoms' distances, Å": {"Ir": [2.5, 2.5, 2.56, 2.59, 2.59, 2.62], "Si": [2.75, 2.76]}, "guest's Bader charge, e": 0.83, "guest's Bader volume, Å³": 10.3, "guest's moment, μB": 3.35, "relaxation volume, Å³": 1.9, "those distances in the perfect crystal, Å": {"Ir": [2.4, 2.4, 2.44, 2.46, 2.56, 2.56], "Si": [2.71, 2.71]}, "guest's distance from the site, Å": 0.18, "largest move of a host atom, Å": 0.19, "strain energy of the fixed cell, eV": 0.0, "atoms around the guest (x y z from it, Å)": "Ir -1.10 -1.79 1.34; Ir -1.10 1.79 1.34; Ir 1.75 -0.01 -1.87; Ir 1.69 -1.82 0.74; Ir 1.69 1.82 0.74; Ir -1.04 -0.01 -2.40; Si -2.04 1.60 -0.92; Si -2.05 -1.60 -0.92; Si -0.05 3.27 -0.21; Si -0.05 -3.27 -0.21; Si 2.64 0.00 2.07; Si -2.75 0.00 2.13; Si 0.71 -1.66 2.98; Si 0.71 1.66 2.98"}}, "added, as an interstitial": {"solution energy, eV": {"r²SCAN": 1.48, "PBEsol": 1.19, "RPBE": 1.15, "optB86b-vdW": 1.03}, "agreement": "r²SCAN, PBEsol, RPBE and optB86b-vdW put it from 1.03 to 1.48 eV, a spread of 30% of r²SCAN's value.", "in r²SCAN": {"form": "The guest lies off the sites, 1.91 Å from the nearest.", "guest's nearest atoms' distances, Å": {"Si": [2.19, 2.19, 2.19, 2.33], "Ir": [2.5, 2.5, 2.62, 2.62, 2.62, 2.66]}, "guest's Bader charge, e": -0.2, "guest's Bader volume, Å³": 10.0, "guest's moment, μB": 1.79, "relaxation volume, Å³": 12.2, "atoms around the guest (x y z from it, Å)": "Si -0.03 -1.85 -1.17; Si -0.03 1.86 -1.17; Si 2.19 0.00 -0.05; Si -0.86 0.00 2.16; Ir 1.00 -1.90 1.27; Ir 1.00 1.90 1.27; Ir -1.79 0.00 -1.91; Ir -1.76 -1.81 0.70; Ir -1.76 1.81 0.70; Ir 0.95 0.00 -2.48; Si -3.48 0.00 -0.18", "strain energy of the fixed cell, eV": 0.08}}}, "compared": {"Ir-rich": {"lowest of these sites": {"r²SCAN": "Ir site", "PBEsol": "Ir site", "RPBE": "Ir site", "optB86b-vdW": "Ir site"}, "each route's highest saddle over the guest on its lowest site, eV": {"as an interstitial": {"r²SCAN": 2.48, "PBEsol": 2.64, "RPBE": 2.44, "optB86b-vdW": 2.59}, "by Ir vacancies": {"r²SCAN": 4.78, "PBEsol": 4.65, "RPBE": 4.22, "optB86b-vdW": 4.17}}, "lowest of these routes": {"r²SCAN": "as an interstitial", "PBEsol": "as an interstitial", "RPBE": "as an interstitial", "optB86b-vdW": "as an interstitial"}}, "Si-rich": {"lowest of these sites": {"r²SCAN": "Ir site", "PBEsol": "Ir site", "RPBE": "Ir site", "optB86b-vdW": "Ir site"}, "each route's highest saddle over the guest on its lowest site, eV": {"as an interstitial": {"r²SCAN": 3.94, "PBEsol": 4.1, "RPBE": 3.77, "optB86b-vdW": 3.89}, "by Ir vacancies": {"r²SCAN": 3.32, "PBEsol": 3.19, "RPBE": 2.89, "optB86b-vdW": 2.88}}, "lowest of these routes": {"r²SCAN": "by Ir vacancies", "PBEsol": "by Ir vacancies", "RPBE": "by Ir vacancies", "optB86b-vdW": "by Ir vacancies"}}}, "notes_on_the_results": {"doubts": ["The route by Ir vacancies has doubts, which its own record lists."]}, "run_times": ["r²SCAN relaxation of the perfect supercell, in our DFT code (96 atoms): 40 s on 16 vCPUs (AMD EPYC).", "r²SCAN single points at the full cutoff, on the fine mesh with a search for lower electronic states, and on the coarse mesh, in our DFT code, 8 runs (96 to 97 atoms): 26 to 51 s each on one H100.", "single points in PBEsol, RPBE, optB86b-vdW, in our DFT code, 4 runs (96 to 97 atoms): 12 to 90 s each on one H100.", "relaxations of a reference crystal or molecule in each functional, in our DFT code, 8 runs (1 to 8 atoms): 8 to 105 s each on 8 vCPUs (AMD EPYC).", "a search for single sites' forms with the learned potential PET-OMat-S 1.0, which only proposes structures, 2 runs (96 atoms): 45 to 48 s each on 4 vCPUs (Intel Xeon).", "r²SCAN relaxations of one site, in our DFT code, 2 runs (96 atoms): 248 to 441 s each on 8 vCPUs (AMD EPYC 9755, Intel Xeon 6975P-C).", "a search for forms and paths with the learned potential PET-OMat-S 1.0, which only proposes structures (97 atoms): 515 s on 8 vCPUs (AMD EPYC).", "a stretch of the search for the lowest path, which is many r²SCAN relaxations and elastic bands, in our DFT code (97 atoms): 570 s on one H100."]}